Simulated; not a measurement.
{"formula": "SrIrSbO6", "space_group": "P-31c", "property": "a calculation that gave no result", "of": {"calculation": "magnetocrystalline anisotropy", "settings": {"functional": "r2SCAN", "self-consistent": true}}, "method": {"name": "magnetocrystalline anisotropy, for the crystal as relaxed in r²SCAN", "program": "dft"}, "notes": ["The remaining notes are on the crystal's structure and ground state.", "With spin–orbit coupling a gap in r²SCAN is usually too narrow, so it needn't be nearer the real one than the gap without.", "The magnetic orders were compared without spin–orbit coupling, which is strong on Ir, and can change which is lowest.", "r²SCAN can choose the wrong magnetic order, or give one to a crystal that really has none."], "caution": "The crystal's structure or ground state is in some doubt; see the notes after the results.", "structure": {"cell": {"a": 5.274, "c": 10.719}, "sites": [["Sr", "2b", 0, 0, 0], ["Ir", "2c", "1/3", "2/3", 0.25], ["Sb", "2d", "2/3", "1/3", 0.25], ["O", "12i", 0.0047, 0.3797, 0.148]], "relaxed_in": "r²SCAN", "starting_structure": "a calculated one from the Alexandria database"}, "ground_state": {"method": "r²SCAN", "program": "dft", "energy_above_hull_meV_per_atom": 34, "magnetic_order": "antiferromagnetic", "kind_of_order_is_decided_in_this_method": false}, "notes_on_the_results": {"notes": ["The anisotropy is not settled, since with spin–orbit coupling it is left with under 0.1 eV of gap. The finest k-mesh has 75 points, with a smearing of 0.05 eV.", "The remaining notes are on the crystal's structure and ground state.", "The magnetic order is undecided, since the lowest states are too close to rank with confidence.", "Without a U, the gap in r²SCAN of a compound with moments on an open d shell can be several times too narrow.", "By the formula's charges, its Ir has four 5d electrons, and in an octahedron spin–orbit coupling usually leaves such an ion with no moment (J = 0). So the real crystal may well have no moments on Ir, and no order of them. In our tests K₂OsBr₆ and Ba₂YIrO₆ kept their moments even with the coupling, though both are really non-magnetic (Warzanowski et al., doi:10.1103/PhysRevB.108.125120, 2023; and Hammerath et al., arXiv:1707.06027, 2017)."]}, "run_times": {"this_calculation": ["r²SCAN single point with force-theorem magnetic anisotropy, stopped by an error (18 atoms, 75 k-points, spin-polarised): 40 s on 16 vCPUs (AMD EPYC).", "r²SCAN single point (18 atoms, 75 k-points, spin-polarised): 38 s on 4 vCPUs (AMD EPYC).", "pymatgen, Ewald sums of magnetic dipoles: 1 s on 4 vCPUs (AMD EPYC).", "r²SCAN+SOC single point, 3 runs (18 atoms): from 73 s (75 k-points) to 3.2 min (256 k-points) on 16 vCPUs (AMD EPYC), summing to 6.1 min.", "Together these used 1.8 vCPU-hours."]}}